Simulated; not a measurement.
{"formula": "CoGeTe", "space_group": "Pbca", "property": "point defect", "of": {"defect": "Ge vacancy"}, "method": {"name": "HSE06 supercell at one k-point, with the atoms held where r²SCAN left them after a search in PBEsol, and corrected for its size", "program": "VASP 6.6.1, with our DFT code for the band gap and the permittivities, and pydefect 0.10.1 for the correction"}, "notes": ["Charges from +2 to −4 were calculated, in a supercell of 96 atoms whose images lie 12.4 Å apart. There, at one mean-value k-point, away from Γ, VASP relaxed 18 defect structures with PBEsol, and then, with r²SCAN, the best at each charge that the defect held. A relaxation stops, often at its first step in the second functional, once it is predicted to gain under 4 meV more in the first or 8 meV in the second, and that gain is counted. One that runs out of steps may have up to 50 meV left. The size correction (after Kumagai and Oba) uses a static permittivity of 31 to 33 by axis, from our DFT code's perturbation theory with r²SCAN. That functional gives this crystal a direct gap of only 0.34 eV, so the permittivity is a rough one, from a coarse k-mesh that avoids the points of high symmetry.", "VASP then ran HSE06 on three of the defect's structures and on the perfect cell, with the atoms held. Those are the states that were stable in r²SCAN or might become so, and the hybrid hasn't tested any other charge. The valence-band top is the perfect cell's highest level, moved by r²SCAN's step from its k-point to the true top, and the gap of 0.8 eV is HSE06's by our DFT code. These values leave out spin–orbit coupling, which hardly changes the ground state's gap."], "caution": "Some of these results are doubtful; see the notes after them.", "structure": {"cell": {"a": 6.168, "b": 6.208, "c": 11.128}, "sites": [["Co", "8c", 0, 0.1105, 0.1108], ["Ge", "8c", 0.1631, 0.2256, 0.9315], ["Te", "8c", 0.1184, 0.0093, 0.6755]], "relaxed_in": "r²SCAN", "starting_structure": "a calculated one from the Materials Project"}, "values": {"stable_charges": null, "transition_levels": null}, "ground_state": {"method": "r²SCAN", "program": "our DFT code", "energy_above_hull_meV_per_atom": 18, "magnetic_order": "none"}, "notes_on_the_results": {"notes": ["Its levels in HSE06 aren't settled, since not every run finished soundly.", "Counting from the valence-band top, the study from r²SCAN's energies, in the same gap, has (0/−1) not settled.", "These further numbers aren't settled. HSE06 has only a state at a charge of 0, and so no level.", "The remaining notes are on the crystal's structure and ground state.", "The ground state's band edges weren't searched for again with spin–orbit coupling, so its gap with that may be too wide.", "In r²SCAN, a gap as narrow as this crystal's is often half the real one, or less."], "on_the_method": {"known_error": "This sort of defect wasn't checked systematically, but donors' levels deeper than 0.1 eV were 0.3 eV from measured ones on average, and anion vacancies' 0.5 eV."}}, "run_times": {"this_property": ["Our DFT code, r²SCAN single point (24 atoms, 24 k-points): 14 s on 4 vCPUs (AMD EPYC).", "Our DFT code, HSE06 single point with band energies, 3 runs (24 atoms, 54 k-points): from 6.4 min (bands at 4 k-points) to 9.2 min (bands at 10 k-points) on 32 vCPUs (AMD EPYC), summing to 24 min.", "Our DFT code, HSE06 single point (24 atoms, 54 k-points): 3.9 min on 32 vCPUs (AMD EPYC).", "Our DFT code, r²SCAN single point with band energies (24 atoms, 75 k-points, bands at 4 k-points): 10 s on 16 vCPUs (AMD EPYC).", "Our DFT code, r²SCAN DFPT permittivity and Born charges with their ground state (24 atoms, 18 k-points): 14 min on 16 vCPUs (AMD EPYC).", "Our DFT code, r²SCAN DFPT Γ-point phonons with their ground state (24 atoms, 18 k-points): 1.7 h on 16 vCPUs (AMD EPYC).", "pydefect, finite-size charge corrections, 23 runs: 2 to 4 s each on 4 vCPUs, summing to 59 s.", "Its runs, timed or not, include those on the perfect crystal, and the semilocal search for the defect's structures."]}}